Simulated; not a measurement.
{"material": "Cmcm HfTe₅(010) on Pm-3m SmRh(100)", "family": "joints between two conductors", "design": {"substrate": "SmRh", "film": "HfTe5", "fit": 1}, "method": "One abrupt interface between two stoichiometric slabs in vacuum, at 0 K, with the film strained to the substrate. Indices are on the axes of each space group's standard setting. Each crystal was relaxed beforehand in r²SCAN+rVV10 in VASP. The learned potential PET-MAD ranked its faces and endings, and with D3 chose the arrangement, and but for magnetic metals and some other magnets set the film's thinning and inner displacements and each slab's far face, which DFT holds as they are. r²SCAN+rVV10 in our DFT code (PAW, 480 eV, dipole correction) relaxed up to 6 Å on each side of the interface, and the same atoms of each slab alone, for up to three pairs of endings. The values are those of the pair with the highest work of separation less the cost of its two cuts, which is the potential's less what the bare slabs gain in DFT.", "check_against_measurements": {"summary": "The works were compared with published values for 30 pairs. The 6 pairs of solid elements, whose values rest on estimated surface energies, were 0.27 J/m² off (root mean square), but the 24 of a metal on a carbide, nitride or boride, mostly measured as liquid drops and then raised by 28% (the median by which the solid metals' calculated surface energies exceed their liquids' measured surface tensions), were 1.3 J/m² too high on average, and their differences hardly beat predicting none (1.15 against 1.26 J/m²). The work functions of 41 faces, nearly all of elements, were 0.31 eV off, and 0.11 eV too low on average. Works between other compounds, and the distance, are unchecked. About a fifth of the library was added after this comparison: most of its magnets, ordered alloys and semimetals, every crystal of over 24 atoms, and those with Pr, Nd or a noble gas.", "properties": {"work of separation": {"bar": "missed, with an error in a change of 1.18 J/m², against a bar of 0.45 and 1.44 for predicting no change", "least_change_taken_as_resolved": "1.45 J/m²"}, "contact potential": {"bar": "missed, with an error in a change of 0.41 eV, against a bar of 0.30 and 0.82 for predicting no change", "least_change_taken_as_resolved": "0.45 eV"}}}, "known_limit": "Where our DFT code holds a lanthanide's 4f shell in the core, it uses pslibrary's PAW files with an added f projector. That projector was set by agreement with VASP, so a repeat in VASP isn't wholly independent.", "warnings": ["The 4f electrons of Sm are held in the core, as for a trivalent atom, by pslibrary's PAW files with an added f projector that was set by agreement with VASP.", "Nothing tests how far the two crystals would react in time, or whether this interface could be grown. Other faces, endings or oxygen contents can give very different values."], "caution": "Some of these results are doubtful; see the notes after them.", "substrate": {"formula": "SmRh", "space_group": "Pm-3m", "lattice_lengths_A": [3.468, 3.468, 3.468], "face": "(100)", "cells_in_the_ending": 1, "outer_planes_before_relaxing": "Sm, Rh at 1.7 Å", "on_the_relaxed_bare_face": "each element's outermost atom lies at a depth of 0.0 Å for Sm and 1.5 Å for Rh", "bare_work_function_eV": 3.34}, "film": {"formula": "HfTe5", "space_group": "Cmcm", "lattice_lengths_A": [3.994, 14.745, 13.71], "face": "(010)", "cells_in_the_ending": 1, "outer_planes_before_relaxing": "Te₂, HfTe at 1.5 Å, Te₂ at 2.1 Å", "on_the_relaxed_bare_face": "each element's outermost atom lies at a depth of 0.0 Å for Te and 1.7 Å for Hf", "note": "The lattice lengths are the unstrained crystal's, and the bare levels the strained film's.", "bare_work_function_eV": 4.53}, "fit": "2 cells of HfTe₅(010) on 9 of SmRh(100), with [100] along [012], in 108.3 Å² and 120 atoms; the film is strained by +3.2% and −4.2% in the plane and +0.5% along its normal", "values": {"work_of_separation_J_per_m2": 1.79, "shortest_distance_across_A": 3.02, "contact_potential_eV": 1.18}, "standard_errors": {"work_of_separation_J_per_m2": 0.01, "contact_potential_eV": 0.42, "shortest_distance_across_A": 0.27}, "definitions": {"work_of_separation_J_per_m2": "The energy to part the interface into two relaxed slabs, with the film still strained.", "shortest_distance_across_A": "The shortest distance between an atom of the substrate and one of the film.", "contact_potential_eV": "The film's work function less the substrate's, on the bare faces that join.", "standard_errors": "Rough allowances for tied endings, a field in a slab, charge in r²SCAN's bands or a semimetal's gap on the k-mesh. They aren't statistical, and leave out the method's own error."}, "search": ["the learned potential PET-MAD, with D3's dispersion, relaxed 32 placings of 2 pairs of endings, and has a work of separation of 1.83 J/m² for this one", "SmRh ends, before relaxing and in one cell of its face, in Sm, Rh at 1.7 Å", "HfTe₅ ends, before relaxing and in one cell of its face, in Te₂, HfTe at 1.5 Å, Te₂ at 2.1 Å", "the potential has no spin, and was given Y in place of Sm"], "other_endings": ["in the same DFT with SmRh ending in Rh, Sm at 1.7 Å, which ranks 0.02 J/m² behind: contact potential +0.35 eV and work of separation 1.80 J/m², with a bare work function of 4.18 eV for SmRh and Te–Rh nearest across (its joined cell's furthest atom, of Te, moved 1.82 Å; less sure, for a rearranged joined cell and a slab that may have changed form)", "another pair of endings ties with the first, in this ranking or in the potential's alone, so its values could have come first"], "bonding": "shortest distance across 3.02 Å (Te–Sm, the film's atom first); contacts within 1.17 times their covalent radii and 0.7 Å of both atoms' shortest: Te–Sm 19.4 per nm² at 3.02–3.64 Å, Hf–Sm 0.9 per nm² at 3.83 Å", "structure": {"cell_A": [[3.468, 6.936, 0.0], [-13.873, 3.468, 0.0], [0.0, 0.0, 38.4]], "symbols": "Rh Sm Rh Sm Rh Sm Rh Sm Rh Sm Rh Sm Rh Sm Rh Sm Rh Sm Rh Sm Rh Sm Rh Sm Rh Sm Rh Sm Rh Sm Rh Sm Rh Sm Rh Sm Rh Sm Rh Sm Rh Sm Rh Sm Rh Sm Rh Sm Rh Sm Rh Sm Rh Sm Rh Sm Rh Sm Rh Sm Rh Sm Rh Sm Rh Sm Rh Sm Rh Sm Rh Sm Te Te Te Hf Te Te Te Te Hf Te Te Te Te Te Te Hf Te Te Te Te Hf Te Te Te Te Te Te Hf Te Te Te Te Hf Te Te Te Te Te Te Hf Te Te Te Te Hf Te Te Te", "substrate_atoms": 72, "positions_from_the_learned_potential_A": [[-8.68, 5.19, 6.53], [-10.41, 3.46, 7.75], [-8.67, 5.2, 9.51], [-10.4, 3.47, 11.11], [-8.67, 5.2, 12.84], [-10.41, 3.47, 14.51], [-8.7, 5.18, 16.26], [-10.41, 3.38, 17.91], [-8.68, 8.66, 6.53], [-10.41, 6.93, 7.75], [-8.67, 8.67, 9.51], [-10.4, 6.94, 11.11], [-8.67, 8.67, 12.84], [-10.4, 6.93, 14.54], [-8.68, 8.64, 16.24], [-10.32, 6.81, 18.03], [-5.21, 5.19, 6.53], [-6.94, 3.46, 7.75], [-5.21, 5.2, 9.51], [-6.94, 3.47, 11.11], [-5.2, 5.2, 12.84], [-6.93, 3.48, 14.51], [-5.18, 5.2, 16.21], [-6.96, 3.63, 17.94], [-5.21, 8.66, 6.53], [-6.94, 6.93, 7.75], [-5.21, 8.67, 9.51], [-6.94, 6.94, 11.11], [-5.2, 8.67, 12.84], [-6.94, 6.94, 14.41], [-5.19, 8.75, 16.26], [-6.93, 6.96, 17.62], [-1.74, 5.19, 6.53], [-3.47, 3.46, 7.75], [-1.74, 5.2, 9.51], [-3.47, 3.47, 11.11], [-1.73, 5.2, 12.84], [-3.47, 3.47, 14.43], [-1.73, 5.24, 16.08], [-3.37, 3.54, 17.7], [-5.21, 1.73, 6.53], [-3.47, 6.93, 7.75], [-5.21, 1.73, 9.51], [-3.47, 6.94, 11.11], [-5.2, 1.73, 12.84], [-3.47, 6.96, 14.5], [-5.28, 1.79, 16.21], [-3.6, 7.05, 17.9], [-12.15, 5.19, 6.53], [3.46, 6.93, 7.75], [-12.14, 5.2, 9.51], [0.0, 0.0, 11.11], [-12.14, 5.2, 12.84], [-10.39, 10.39, 14.5], [-12.09, 5.18, 16.3], [-10.3, 10.33, 17.89], [1.73, 5.19, 6.53], [-0.01, 3.46, 7.75], [1.73, 5.2, 9.51], [0.0, 3.47, 11.11], [1.73, 5.2, 12.84], [0.02, 3.46, 14.44], [1.81, 5.14, 16.22], [-0.08, 3.39, 17.69], [-1.74, 1.73, 6.53], [-0.01, 6.93, 7.75], [-1.74, 1.73, 9.51], [0.0, 6.94, 11.11], [-1.73, 1.73, 12.84], [0.0, 6.93, 14.42], [-1.74, 1.68, 16.09], [-0.04, 6.93, 17.67], [-7.82, 9.52, 31.85], [-5.38, 8.25, 31.87], [-1.38, 3.67, 30.64], [-7.46, 7.15, 30.13], [-2.76, 6.74, 29.9], [1.74, 4.08, 29.88], [-5.21, 5.83, 28.64], [-9.69, 8.46, 28.62], [-0.52, 5.41, 28.43], [-6.58, 8.88, 27.93], [1.57, 6.5, 26.7], [-0.88, 7.78, 26.7], [-8.68, 7.79, 24.52], [-6.24, 6.51, 24.53], [-0.17, 5.15, 23.7], [-6.64, 8.91, 22.76], [-2.37, 7.79, 22.83], [2.47, 5.96, 22.77], [-4.59, 7.47, 21.18], [-12.36, 3.22, 21.12], [0.0, 6.9, 21.36], [-8.8, 3.56, 20.55], [1.54, 5.09, 19.47], [-2.03, 5.3, 19.84], [-9.55, 6.05, 31.85], [-7.11, 4.78, 31.87], [0.36, 7.13, 30.64], [-9.19, 3.68, 30.13], [-4.5, 3.27, 29.9], [0.01, 0.61, 29.88], [-6.94, 2.36, 28.64], [-11.43, 4.99, 28.62], [-2.25, 1.94, 28.43], [-8.32, 5.41, 27.93], [-0.17, 3.04, 26.7], [-2.61, 4.32, 26.7], [-10.42, 4.32, 24.52], [-7.97, 3.04, 24.53], [-2.52, 1.55, 23.59], [-8.28, 5.4, 22.83], [-3.74, 4.35, 23.44], [0.91, 2.16, 22.65], [-5.76, 4.68, 21.44], [-10.54, 6.49, 21.37], [-1.47, 3.51, 21.9], [-7.76, 7.25, 20.47], [-1.49, 1.63, 19.8], [-5.06, 1.86, 19.48]], "relaxed_positions_A": [[-8.68, 5.19, 6.53], [-10.41, 3.46, 7.75], [-8.67, 5.2, 9.51], [-10.4, 3.47, 11.11], [-8.67, 5.2, 12.84], [-10.41, 3.45, 14.61], [-8.74, 5.16, 16.48], [-10.45, 3.37, 18.16], [-8.68, 8.66, 6.53], [-10.41, 6.93, 7.75], [-8.67, 8.67, 9.51], [-10.4, 6.94, 11.11], [-8.67, 8.67, 12.84], [-10.39, 6.9, 14.62], [-8.72, 8.61, 16.39], [-10.42, 6.86, 18.23], [-5.21, 5.19, 6.53], [-6.94, 3.46, 7.75], [-5.21, 5.2, 9.51], [-6.94, 3.47, 11.11], [-5.2, 5.2, 12.84], [-6.95, 3.5, 14.6], [-5.18, 5.17, 16.35], [-6.9, 3.57, 18.16], [-5.21, 8.66, 6.53], [-6.94, 6.93, 7.75], [-5.21, 8.67, 9.51], [-6.94, 6.94, 11.11], [-5.2, 8.67, 12.84], [-6.94, 6.93, 14.49], [-5.18, 8.8, 16.43], [-6.93, 6.93, 17.79], [-1.74, 5.19, 6.53], [-3.47, 3.46, 7.75], [-1.74, 5.2, 9.51], [-3.47, 3.47, 11.11], [-1.73, 5.2, 12.84], [-3.48, 3.47, 14.49], [-1.72, 5.22, 16.14], [-3.35, 3.49, 17.86], [-5.21, 1.73, 6.53], [-3.47, 6.93, 7.75], [-5.21, 1.73, 9.51], [-3.47, 6.94, 11.11], [-5.2, 1.73, 12.84], [-3.5, 6.96, 14.53], [-5.26, 1.75, 16.21], [-3.49, 7.08, 17.97], [-12.15, 5.19, 6.53], [3.46, 6.93, 7.75], [-12.14, 5.2, 9.51], [0.0, 0.0, 11.11], [-12.14, 5.2, 12.84], [-10.38, 10.39, 14.54], [-12.07, 5.14, 16.48], [-10.4, 10.26, 18.0], [1.73, 5.19, 6.53], [-0.01, 3.46, 7.75], [1.73, 5.2, 9.51], [0.0, 3.47, 11.11], [1.73, 5.2, 12.84], [0.03, 3.45, 14.48], [1.81, 5.17, 16.23], [-0.06, 3.37, 17.79], [-1.74, 1.73, 6.53], [-0.01, 6.93, 7.75], [-1.74, 1.73, 9.51], [0.0, 6.94, 11.11], [-1.73, 1.73, 12.84], [-0.01, 6.93, 14.48], [-1.77, 1.66, 16.14], [-0.03, 6.88, 17.84], [-7.82, 9.6, 32.17], [-5.38, 8.32, 32.18], [-1.38, 3.74, 30.96], [-7.46, 7.22, 30.45], [-2.77, 6.81, 30.22], [1.74, 4.15, 30.2], [-5.21, 5.9, 28.95], [-9.69, 8.54, 28.94], [-0.52, 5.48, 28.74], [-6.59, 8.95, 28.24], [1.57, 6.58, 27.01], [-0.88, 7.86, 27.02], [-8.68, 7.86, 24.83], [-6.24, 6.58, 24.85], [-0.18, 5.24, 23.98], [-6.66, 8.99, 23.08], [-2.36, 7.84, 23.29], [2.45, 6.06, 23.18], [-4.52, 7.67, 21.6], [-12.38, 3.11, 21.24], [-0.02, 7.04, 21.67], [-8.88, 3.67, 20.9], [1.22, 4.99, 20.01], [-2.25, 5.37, 20.13], [-9.55, 6.13, 32.17], [-7.11, 4.85, 32.18], [0.36, 7.21, 30.96], [-9.19, 3.75, 30.45], [-4.5, 3.34, 30.22], [0.01, 0.69, 30.2], [-6.94, 2.44, 28.95], [-11.43, 5.07, 28.94], [-2.25, 2.01, 28.74], [-8.32, 5.48, 28.24], [-0.17, 3.11, 27.01], [-2.61, 4.39, 27.02], [-10.42, 4.4, 24.83], [-7.97, 3.12, 24.85], [-2.39, 1.73, 23.84], [-8.27, 5.46, 23.17], [-3.59, 4.38, 23.49], [1.02, 2.09, 22.84], [-5.82, 4.71, 21.69], [-10.52, 6.56, 21.67], [-1.25, 3.6, 21.98], [-7.64, 7.27, 20.77], [-1.45, 1.6, 20.02], [-4.96, 1.88, 19.9]], "largest_force_eV_per_A": 0.036}, "notes_on_the_results": {"warnings": ["HfTe₅ has few states at its Fermi level, which its faces, strain or doping can therefore move, and it's calculated without spin–orbit coupling.", "The joined cell has rearranged, moving an atom of Te in HfTe₅ by 1.7 Å, and another search could end elsewhere.", "In the joined cell, through much of the slab of HfTe₅, some distances between neighbours have changed by about 0.4 Å beyond any strain, so it may no longer have the structure that is named."]}, "run_times": ["structure search with the learned potential PET-MAD and D3 (120 atoms): 207 s on 16 vCPUs (AMD EPYC).", "r²SCAN+rVV10 relaxation of a slab in our DFT code (120 atoms): 4,383 s on 16 vCPUs (Intel Xeon).", "r²SCAN+rVV10 single point of a slab in our DFT code (120 atoms): 2,040 s on 60 vCPUs (AMD EPYC).", "r²SCAN+rVV10 relaxation of a slab in our DFT code, 4 runs (48 to 120 atoms): 58 to 474 s each on 16 vCPUs (AMD EPYC, Intel Xeon).", "r²SCAN+rVV10 single point of a slab in our DFT code, 3 runs (48 to 72 atoms): 94 to 251 s each on 16 vCPUs (Intel Xeon).", "r²SCAN+rVV10 single point of a slab in our DFT code (120 atoms): 983 s on 60 vCPUs (Intel Xeon)."]}